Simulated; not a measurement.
{"formula": "Y3Al5O12", "space_group": "Ia-3d", "property": "point defect", "of": {"defect": "Ti on Al's site", "site": ["Al", "16a", 0, 0, 0]}, "method": {"name": "HSE06 supercell at one k-point, with the atoms relaxed from where r²SCAN left them after a search in PBEsol, and corrected for its size, with r²SCAN's changes of energy in a larger supercell of 160 atoms", "program": "VASP 6.6.1, with our DFT code for the band gap and the permittivities, and pydefect 0.10.1 for the correction", "known_error": "Twelve levels of V to Ni in five semiconductors, none an oxide or halide, lay 0.2 eV too near the valence band on average and up to 0.75; those tests had no larger supercell and no relaxation in the hybrid. This method failed a later check on 3d metals on a host atom's site, though it would have passed without the cases in Ge. It missed 10 of 29 measured levels, and we allowed at most a fifth. With each missed one put at a band edge, it was off by 22% of the gap on average, and a guess of mid-gap by 22%. That leaves out 16 more, which it hadn't settled or hadn't been run for. Of the 14 in hosts other than Ge it missed 1, and was off by 9%, against that guess's 22%."}, "notes": ["Where Ti has a partly filled d or f shell, its levels are less sure, since its starting structures and spins come from semilocal functionals, and a hybrid too can misplace such a shell.", "Each charge's spin was chosen at a k-point that splits degenerate levels, and in PBEsol unless another came close there, so a higher one may be the true one. Only the nearest neighbours are listed, so longer bonds may be left out. An element's sites are numbered in the order in which the structure lists them.", "The remaining notes are on the crystal's structure and ground state.", "The gap in r²SCAN is typically 20 to 30% too narrow, by our tests."], "caution": "Some of these results are doubtful; see the notes after them.", "values": {"host_band_gap_eV": 6.31, "stable_charges": [1, 0, -1], "transition_levels": [{"charges": "+1/0", "above_valence_band_eV": 4.1, "below_conduction_band_eV": 2.21}, {"charges": "0/-1", "above_valence_band_eV": 6.07, "below_conduction_band_eV": 0.24}], "capture_of_a_carrier": {"charge_before": 0, "captures": "hole", "zero_phonon_line_eV": 4.1, "relaxation_energy_eV": 1.17, "mean_phonon_energy_meV": 80, "huang_rhys_factor": 14.6, "classical_barrier_to_nonradiative_capture_eV": 1.84, "emission_peak_if_radiative_eV": 2.93, "emission_width_at_300_K_eV": 0.75}}, "structure": {"cell": {"a": 12.01}, "sites": [["Y", "24c", 0.125, 0, 0.25], ["Al", "16a", 0, 0, 0], ["Al", "24d", 0.375, 0, 0.25], ["O", "96h", 0.0307, 0.0504, 0.6489]], "relaxed_in": "r²SCAN", "starting_structure": "a measured one from the Crystallography Open Database"}, "ground_state": {"method": "r²SCAN", "program": "our DFT code", "energy_above_hull_meV_per_atom": 0, "magnetic_order": "none"}, "notes_on_the_results": {"notes": ["Charges from +1 to −1 were calculated, in a supercell of 80 atoms whose images lie 10.4 Å apart. There, at one mean-value k-point, away from Γ, VASP relaxed 28 defect structures with PBEsol, and then, with r²SCAN, the best at each charge that the defect held. A relaxation stops, often at its first step in the second functional, once it is predicted to gain under 4 meV more in the first or 8 meV in the second, and that gain is counted. One that runs out of steps may have up to 50 meV left. The size correction (after Kumagai and Oba) uses a static permittivity of 11.1. Each of two sites of Al had its own search through the charges. The numbers here are for the site Al1, on which the defect costs least in r²SCAN, to within 0.05 eV, at a charge of 0.", "VASP then relaxed the perfect cell and three of the defect's structures in HSE06, on the same lattice. The perfect cell's atoms moved by up to 0.01 Å, which gained 0.02 eV, and the defect's structures were given the same moves beforehand. The valence-band top is the perfect cell's highest level, moved by r²SCAN's step from its k-point to the true top. The gap of 6.31 eV is HSE06's by our DFT code on r²SCAN's structure, plus the 0.05 eV by which relaxing widened it at the cell's k-point.", "With r²SCAN, VASP also relaxed the states that are stable or nearly so in a larger supercell, of 160 atoms whose images lie 12.0 Å apart, and corrected them likewise. That changed their energies by 0.00 eV at +1, −0.02 eV at 0 and −0.05 eV at −1. HSE06 wasn't run in that cell, and its energies at those charges are given the same changes.", "As the Fermi level rises through the gap, the defect's charge goes from +1 to 0, then −1. (+1/0) lies 4.10 eV above the valence-band top and 2.21 eV below the conduction-band bottom. (0/−1) lies 6.07 eV above the valence-band top and 0.24 eV below the conduction-band bottom.", "Counting from the valence-band top, the study from r²SCAN's energies, in HSE06's gap of 6.26 eV on r²SCAN's structure, has (+1/0) at 4.53 eV; (0/−1) at 6.03 eV.", "At a charge of +1, it has 6 O at 1.95 Å, where Al had 6 O at 1.93 Å. At a charge of 0, with one unpaired electron and 94% of the atoms' spin on one Ti, it has 6 O at 1.99 to 2.06 Å, where Al had 6 O at 1.93 Å. At a charge of −1, with two unpaired electrons and 93% of the atoms' spin on one Ti, it has 6 O at 2.11 to 2.15 Å, where Al had 6 O at 1.93 Å.", "The defect's own relaxation in HSE06 gained 0.00 eV at +1, 0.01 eV at 0 and 0.11 eV at −1.", "At a charge of 0 the defect can capture a hole from the valence-band top, which frees 4.10 eV. The atoms then move, by 1.4 amu^½ Å in mass-weighted distance, and give 1.17 eV to phonons, so the emission peaks at 2.93 eV. Of that relaxation, 0.44 eV is the correction for the cell's size, mostly for the ions' polarisation beyond it. The motion and its forces are only those within the cell. By the forces that set off that motion, the phonons' mean energy is 80 meV, and so the Huang–Rhys factor is 15. That makes the band 0.72 eV wide at half its height in the cold, and 0.75 eV at 300 K. The two states' parabolas cross 1.8 eV up, which is the classical barrier to capture without light. Any error in HSE06's gap passes into these energies. Stiff modes rule the phonons' mean energy, so the Huang–Rhys factor is a lower bound. This isn't the light of a transition within Ti's own d or f shells, which wasn't calculated. In our one test, HSE06 put the emission of C in GaN 0.6 eV too low.", "The levels on the other site are only for information, and are from r²SCAN's energies in the first supercell, counted from HSE06's valence-band top. On Al2 it costs 0.41 eV more in mid-gap, and has (+1/0) at 4.87 eV; (0/−1) at 5.81 eV.", "In the study in r²SCAN, the last electron at a charge of −1 is bound hardly more deeply, if at all, than one that traps itself in the perfect crystal, which gains perhaps 0.25 eV with its self-interaction avoided. So it may belong or pass to the host, and that charge may not be stable. HSE06 often makes so wide a gap too narrow, by a few tenths of an eV or, in the widest, by over 2 eV, so levels may lie further from one edge or both than is given, and one just inside the true gap may be missed.", "The functionals r²SCAN, HSE06 and DD-RSH-CAM agree that this defect can turn positive (a donor level) or negative (an acceptor level), and that it is stable at a charge of +1, 0 and −1. A level counts here however deep it is, and needn't dope the crystal. Of the levels that can be compared, (+1/0) differs most: r²SCAN, HSE06 and DD-RSH-CAM put it 72%, 65% and 60% of the way up their gaps, and differ by 12% of the gap. These results aren't independent: each hybrid starts from r²SCAN's structures and spins and tries no other charge, and r²SCAN takes HSE06's band edges."]}, "run_times": {"this_property": ["Our DFT code, r²SCAN single point (80 atoms, 3×3×3 k-mesh): 9 s on 16 vCPUs (AMD EPYC).", "Our DFT code, HSE06 single point with band energies (80 atoms, 2×2×2 k-mesh, bands at 1 k-point): 2.5 min on 32 vCPUs (AMD EPYC).", "Our DFT code, r²SCAN single point with band energies (80 atoms, 3×3×3 k-mesh, bands at 4 k-points): 14 s on 16 vCPUs (AMD EPYC).", "Our DFT code, r²SCAN DFPT Γ-point phonons, permittivity and Born charges with their ground state (80 atoms, 3×3×3 k-mesh, further k-points of its own for the field's response): 4.8 min on 16 vCPUs (AMD EPYC).", "pydefect, finite-size charge corrections, 37 runs: 2 to 3 s each on 4 vCPUs (AMD EPYC), summing to 90 s.", "Its runs, timed or not, include those on the perfect crystal, and the semilocal search for the defect's structures."]}}